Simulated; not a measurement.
{"formula": "Sr2Ca6Pd", "space_group": "Fm-3m", "property": "orbital make-up of the electronic states", "method": {"name": "r²SCAN, with Löwdin's projections of the states", "program": "our DFT code", "known_error": "In our tests on 61 crystals, our DFT code and VASP agreed within 0.05 eV on a centre and 1 point on a share nine times in ten, but another choice of orbitals often changes a share by 10 to 60% of itself, and typically moves a centre by 0.1 eV, or by 0.3 for an early metal's d and 0.7 for a metal's p."}, "notes": ["Our DFT code projects the states on free atoms' orbitals, made orthogonal by Löwdin's method, and our own script averages over energy, so counts and shares are approximate.", "A shell's centre is the mean energy of the middle 80% of its filled states, over all its element's atoms, and its marks are the means around their 10% and 90% points. Its count includes its share of the bonds, so a formally empty shell has one too.", "Energies are from the Fermi level, and states are counted down to −12 eV. A shell may have gaps between its marks, so its centre is a mean and needn't be a level. Weight in a distant band can pull a mark far out, and the centre too.", "Densities of states are of both spins, and are converged to about 5%, except beside narrow peaks and in dips. Those at the Fermi level are averaged over about 0.1 eV, so beside a steep edge they take in its tail.", "The rest of the states lies in shells that aren't named, such as most elements' outer s, or in no orbital, as between the atoms. Most metals' empty p shells aren't projected on, so their neighbours' counts and shares take in part of that weight.", "The empty d shells of Sr and Ca are projected on for the shares, and not for the counts.", "The d shells of Sr and Ca are wide enough to take in part of the neighbours' states, so their weight at the Fermi level can be too high.", "The remaining notes are on the crystal's structure and ground state.", "r²SCAN can give a metal moments that are too large, or that the real one lacks, and can choose the wrong order."], "values": {"filled_shells": {"Pd 4d": {"electrons_per_atom": 9.7, "centre_eV": -3.3, "lower_mark_eV": -3.3, "upper_mark_eV": -3.3}}, "states_at_the_fermi_level_per_eV_per_atom": 0.57, "mean_states_per_eV_per_atom_in_ranges_from_the_fermi_level": {"−1.5 to 0 eV": 0.69, "−0.3 to 0 eV": 0.76, "0 to 0.3 eV": 0.84, "0 to 1.5 eV": 1.38}, "shares_at_the_fermi_level_percent": {"Ca 3d": 41, "Sr 4d": 25, "the rest": 33}, "states_at_the_fermi_level_per_eV_per_atom_of_its_element": {"Sr 4d": 0.64, "Ca 3d": 0.35, "Pd 4d": 0.023}}, "structure": {"cell": {"a": 11.473}, "sites": [["Sr", "8c", 0.25, 0.25, 0.25], ["Ca", "24e", 0.2486, 0, 0], ["Pd", "4a", 0, 0, 0]], "relaxed_in": "r²SCAN", "starting_structure": "a calculated one from the Alexandria database"}, "ground_state": {"method": "r²SCAN", "program": "our DFT code", "energy_above_hull_meV_per_atom": 15, "magnetic_order": "ferromagnetic"}, "notes_on_the_results": {"notes": ["Within 1.5 eV of the Fermi level the density of states, per eV and atom and averaged over about 0.1 eV, is highest (2.15) at +1.30 eV. Within 1.5 eV of the Fermi level it is lowest (0.51) at the lower end of that range."]}, "run_times": {"this_property": ["Our DFT code, r²SCAN single point with density of states, 2 runs (9 atoms, 6×6×6 k-mesh, 10×10×10 k-mesh for the density of states, spin-polarised): 31 to 33 s each on 16 vCPUs (AMD EPYC).", "Of these, the runs added for the analysis of the shells (methods run: r²SCAN) used 8.8 vCPU-minutes.", "Of these, the runs added for the analysis of the Fermi level (methods run: r²SCAN) used 8.3 vCPU-minutes.", "A calculation may also rest on runs that weren't added for it."]}}